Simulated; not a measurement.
{"formula": "Na4Ge2Te5", "space_group": "P-1", "property": "band gap", "method": {"name": "HSE06, without phonons or spin–orbit coupling, but for the values that name the coupling", "program": "dft", "known_error": "In our tests on 150 semiconductors to which it gave 1 to 4 eV, HSE06 missed the measured gap by 0.3 eV on average, and was up to about 1 eV too narrow in ionic ones."}, "notes": ["HSE06's band edges were sought on its k-mesh, at points where the ground state's bands lie at or near their edges, and where its own levels pointed to a narrower gap. So a place that symmetry doesn't fix is usually taken from those bands, and is only rough.", "The change that spin–orbit coupling makes to the gap is from HSE06 made self-consistent with it.", "In our tests on 16 gaps under 4 eV, HSE06 with the coupling was 0.2 eV narrower than measured on average, and it can be 1 eV narrower in an ionic crystal.", "Coordinates of k are in the reciprocal axes of the conventional cell."], "values": {"band_gap_eV": 1.74, "gap_type": "indirect, but nearly direct", "valence_top_at": "zone-boundary point k = (0, 0.5, 0)", "conduction_bottom_at": "near k = (−0.05, 0.5, 0.22)", "least_direct_gap_eV": 1.76, "least_direct_gap_at": "zone-boundary point k = (0, 0.5, 0)", "band_gap_with_spin_orbit_eV": 1.63, "gap_type_with_spin_orbit": "indirect", "least_direct_gap_with_spin_orbit_eV": 1.73}, "structure": {"cell": {"a": 7.854, "b": 9.553, "c": 10.608, "alpha": 68.74, "beta": 70.84, "gamma": 68.13}, "sites": [["Na", "2i", 0.0334, 0.2638, 0.4828], ["Na", "2i", 0.1812, 0.0489, 0.086], ["Na", "2i", 0.2252, 0.5591, 0.076], ["Na", "2i", 0.3745, 0.3652, 0.6912], ["Ge", "2i", 0.3943, 0.7617, 0.6446], ["Ge", "2i", 0.4151, 0.9391, 0.7552], ["Te", "2i", 0.1016, 0.6695, 0.7877], ["Te", "2i", 0.1029, 0.1559, 0.7819], ["Te", "2i", 0.302, 0.9434, 0.4059], ["Te", "2i", 0.3085, 0.4701, 0.3751], ["Te", "2i", 0.4885, 0.234, 0.0167]], "relaxed_in": "r²SCAN+rVV10", "starting_structure": "a measured one from the Crystallography Open Database"}, "ground_state": {"method": "r²SCAN+rVV10", "program": "dft", "energy_above_hull_meV_per_atom": 0, "band_gap_eV": 1.29, "band_gap_with_spin_orbit_eV": 1.22, "magnetic_order": "none"}, "notes_on_the_results": {"notes": ["At their nearest, the two edges' k-points lie 0.16 Å⁻¹ apart."]}, "run_times": {"this_property": ["HSE06 single point with band energies, 2 runs (22 atoms): 21 s (8 k-points, bands at 2 k-points) and 38 s (18 k-points, bands at 8 k-points) on 32 vCPUs (AMD EPYC).", "HSE06+SOC single point with band energies (22 atoms, 8 k-points, bands at 2 k-points): 3.4 min on 32 vCPUs (AMD EPYC).", "Together these used 2.3 vCPU-hours."]}}